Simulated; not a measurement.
{"material": "amorphous La₆₀Al₂₁Hf₁₉ oxide", "nominal_atomic_percent": {"Al": 8.09, "Hf": 7.32, "La": 23.12, "O": 61.46}, "how_its_cells_were_made": "The learned potential PET-MAD-S 1.6 cooled 6 melts of about 98 atoms (starting temperature 3600 to 4400 K) at 80 to 97 K/ps, with its pressure corrected to DFT's, to 45% of their starting temperature, and then to 300 K in a few ps. VASP, in r²SCAN+rVV10 without spin, then relaxed each glass's atoms and volume at 0 K. Springs kept the hot anions from pairing. So fast a quench leaves more disorder than a real glass has, and the composition may really crystallise or unmix.", "cell": "Number 3 of 6. One cell's values scatter about the glass's.", "atoms_in_the_cell": {"Al": 8, "Hf": 8, "La": 22, "O": 61}, "structure": {"method": "A learned potential's quench, last relaxed in r²SCAN+rVV10 by our DFT code.", "cubic_cell_side_angstrom": 11.398, "positions_angstrom": {"Al": [[5.04, 5.64, 4.0], [4.54, 2.02, 7.34], [2.06, 5.83, 5.06], [9.9, 2.76, 8.72], [1.94, 11.35, 9.8], [10.28, 8.48, 1.64], [7.61, 5.09, 8.85], [5.41, 10.39, 5.07]], "Hf": [[7.84, 4.9, 5.27], [1.09, 2.87, 0.27], [1.7, 8.98, 0.08], [6.27, 2.27, 4.22], [9.27, 2.47, 1.32], [4.6, 3.77, 10.42], [10.27, 9.69, 4.93], [10.59, 4.93, 6.82]], "La": [[2.78, 5.67, 1.4], [0.65, 0.03, 2.43], [7.56, 7.89, 7.3], [7.39, 7.91, 3.69], [7.78, 11.08, 2.4], [10.6, 5.66, 10.47], [2.88, 2.57, 4.47], [1.29, 11.25, 6.48], [4.64, 5.62, 7.1], [4.93, 8.94, 0.99], [2.8, 8.78, 3.93], [1.65, 3.03, 8.44], [8.06, 8.42, 10.74], [10.1, 2.06, 4.78], [7.91, 0.02, 6.94], [3.87, 0.86, 1.11], [4.55, 9.68, 8.39], [1.15, 7.87, 7.93], [6.68, 0.45, 10.25], [6.91, 5.26, 1.29], [10.58, 5.46, 2.85], [10.18, 11.33, 10.23]], "O": [[7.86, 2.03, 2.77], [6.92, 7.66, 1.29], [6.61, 0.31, 4.76], [5.95, 11.1, 1.03], [10.99, 1.52, 0.66], [0.54, 4.76, 0.89], [2.63, 7.14, 6.09], [11.13, 3.17, 9.97], [0.82, 10.75, 11.09], [5.62, 9.46, 3.55], [6.13, 6.44, 5.18], [0.3, 5.69, 8.31], [0.66, 0.72, 8.7], [4.75, 4.55, 0.88], [0.56, 7.9, 10.25], [3.15, 7.58, 0.27], [5.24, 7.47, 8.08], [8.43, 0.88, 0.34], [8.81, 1.43, 8.88], [0.99, 1.33, 4.55], [2.57, 4.2, 10.62], [9.41, 9.75, 0.77], [6.37, 4.7, 10.04], [6.03, 9.45, 10.26], [9.76, 8.39, 3.33], [9.93, 11.27, 3.42], [4.19, 3.49, 8.37], [4.61, 1.74, 3.2], [11.19, 8.9, 6.56], [10.81, 2.92, 7.2], [6.13, 4.29, 3.67], [10.11, 0.01, 6.09], [8.38, 9.25, 5.49], [2.06, 2.26, 1.92], [8.32, 6.64, 9.35], [9.83, 6.95, 0.9], [2.84, 1.67, 6.91], [5.2, 2.03, 10.94], [3.6, 4.96, 4.77], [0.88, 9.95, 4.33], [3.32, 10.39, 10.66], [9.17, 4.34, 8.57], [8.43, 9.96, 8.85], [0.6, 8.77, 1.7], [1.06, 4.68, 5.9], [3.67, 10.39, 5.42], [2.88, 10.16, 1.98], [8.86, 4.19, 0.54], [8.22, 5.76, 3.37], [2.19, 10.01, 8.4], [4.56, 6.77, 2.78], [1.46, 6.3, 3.49], [10.52, 3.1, 2.73], [7.81, 2.89, 5.51], [6.1, 9.76, 6.6], [6.89, 5.12, 7.25], [5.03, 2.65, 5.79], [9.86, 4.43, 4.96], [5.51, 0.76, 8.09], [2.32, 1.61, 10.5], [9.05, 6.27, 6.36]]}}, "density": {"method": "The volume that VASP's r²SCAN+rVV10 gave after the learned potential's quench.", "known_error": "It was 4% from the measured density (root mean square) in 45 oxide glasses and dense films.", "g_per_cm3": 6.36}, "thermal_conductivity": {"method": "Calculated by the harmonic theory of Allen and Feldman, in r²SCAN+rVV10 without spin, by our plane-wave PAW DFT code. That relaxed the cell's atoms again at its volume, to 0.003 eV/Å, and found its force constants by perturbation theory, at 500 eV and Γ. They were interpolated to 4×4×4 wavevectors, with the long-ranged forces of the Born charges. A mode's diffusivity sums its couplings to the others by the heat flux, and we gave that sum's delta function a Gaussian's standard deviation of 0.96 meV, which is four spacings of the lower half of the modes. The modes have Bose–Einstein statistics, and the structure is frozen at every temperature. Anharmonicity, the long free paths of sound waves, any electrons' heat and a film's interfaces are left out.", "known_error": "It usually reads low, and it failed its check on films. For about 55 bulk oxide glasses at room temperature, it gave a median 0.8 of the measured value, and 0.65 to 1.1 for eight in ten. About a quarter of those were measured as diffusivities, which we multiplied by our own heat capacities. For 19 oxide and nitride films the median was 0.8 too, but that range was 0.5 to 1.6, and it predicted the changes between one laboratory's films no better than assuming none. In–Zn and In–Ga–Zn oxides read 0.45 to 0.75, and no oxide of Hf or Zr could be checked. Other temperatures are nearly unchecked, and the cold values can be much lower still, as Si₃N₄'s was at 100 K.", "at_300_k_w_per_m_k": 0.731, "along_x_y_and_z_at_300_k_w_per_m_k": [0.769, 0.709, 0.716], "by_temperature_w_per_m_k": {"100 K": 0.394, "150 K": 0.528, "200 K": 0.622, "250 K": 0.687, "300 K": 0.731, "400 K": 0.786, "500 K": 0.815, "600 K": 0.833}}, "dielectric_response": {"method": "Perturbation theory in r²SCAN+rVV10 by our DFT code, on a shifted 2×2×2 mesh, with the ions' part from the harmonic modes at Γ. One soft mode can dominate that part in a cell.", "known_error": "These weren't themselves checked against measurements. In 356 oxide cells both constants were a median 2% above those of a method in VASP, whose static constant erred by about 25% against measured oxides. That one was 1.6 to 1.8 times too high for five of nine films with much La or Zr, and only 0.4 to 0.6 of the four highest measured constants, those of Nb₂O₅, SrTa₂O₆, LaLuO₃ and a bismuth borate.", "electronic_dielectric_constant": 3.97, "static_dielectric_constant": 19.4, "mean_born_charges_e": {"Al": 2.72, "Hf": 4.65, "La": 4.08, "O": -2.44}}, "run_times": ["r²SCAN+rVV10 relaxation, perturbation theory with a field and Allen–Feldman sums in our DFT code (99 atoms): 811 s on 16 vCPUs (AMD EPYC)."]}